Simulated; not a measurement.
{"formula": "Zr3FeRu2", "space_group": "P4/mmm", "property": "relaxed structure and formation energy", "method": {"name": "r²SCAN", "program": "dft", "known_error": "On magnetic metals in our tests, it missed measured formation enthalpies by 0.08 eV per atom and volumes by 2% on average. Its competing phases and elements may have used any of our builds. Put on one zero, their energies agreed within 0.13 meV per atom in nine of ten, but about one magnetic run in fifty ended in another state."}, "notes": ["A learned potential took the relaxation's first steps, and DFT finished it. No distortion of lower symmetry was looked for, except any that an order of spins or orbitals brings, so the crystal may be unstable against one.", "The hull is built from a list of measured and predicted phases of these elements, in the same method. Most of those were relaxed by a learned potential and then loosely by DFT, which in a few left the potential's cell as it was.", "In our tests the cohesive energies of 22 transition metals missed by 0.4 eV per atom on average, and a compound carries its elements' errors in proportion.", "The states at the Fermi level are averaged over about 0.1 eV.", "A label such as Zr1 counts that element's sites, in the structure's order.", "The formation energy is relative to ω-Zr (lower in r²SCAN than its usual form), ferromagnetic bcc Fe and hcp Ru.", "Our list of phases has no other structure of this formula, so none was compared.", "r²SCAN puts the magnetic metals Cr, Fe and Co too low in energy beside many of their compounds, so one that has been made can seem unstable, most of all where that element is among its competing phases. In our tests, the formation energies of CoSb, Co₂P, Zr₂Co, HfCo₂, FeGe, FeSi and Cr₃Si lay about 0.1 to 0.2 eV per atom above measured ones, but those of Pt's alloys with Cr or Fe (CrPt₃, FePt, FePt₃ and Fe₃Pt) lay about as far below.", "r²SCAN can give a metal moments that are too large, or that the real one lacks, and can choose the wrong order."], "values": {"formation_energy_eV_per_atom": -0.493, "energy_above_hull_meV_per_atom": 37, "cohesive_energy_eV_per_atom": 6.21, "band_gap_eV": 0.0, "states_at_fermi_level_per_eV_per_atom": 0.32, "unenhanced_sommerfeld_coefficient_mJ_per_K2_per_mol_of_atoms": 0.76, "density_g_per_cm3": 8.67, "volume_Å3_per_atom": 16.97, "magnetic_order": "antiferromagnetic", "kind_of_order_is_decided_in_this_method": true, "net_moment_μB_per_formula_unit": 0.0, "dimensions_of_bonding": 3, "is_polar": false, "nearest_neighbours_Å": {"Zr–Fe": 2.78, "Zr–Ru": 2.81}, "neighbours": {"Zr1": "8 Ru at 2.81 Å and 6 Zr (4 at 3.24 and 2 at 3.28 Å)", "Zr2": "4 Fe at 2.78 Å, 4 Ru at 2.83 Å and 6 Zr (1 at 3.13, 4 at 3.24 and 1 at 3.28 Å)", "Fe": "8 Zr at 2.78 Å, 2 Ru at 3.22 Å and 4 Fe at 3.24 Å", "Ru": "8 Zr (4 at 2.81 and 4 at 2.83 Å), 1 Fe at 3.22 Å and 5 Ru at 3.24 Å"}, "lowest_mixture_of_other_formulas": [{"formula": "ZrRu", "space_group": "Pm-3m", "share_of_atoms": 0.667, "formation_energy_eV_per_atom": -0.72, "structure_is_from": "the Materials Project"}, {"formula": "ZrFe2", "space_group": "Fd-3m", "share_of_atoms": 0.25, "formation_energy_eV_per_atom": -0.199, "structure_is_from": "the Materials Project"}, {"formula": "Zr", "share_of_atoms": 0.083}], "energy_above_that_mixture_meV_per_atom": 37}, "structure": {"cell": {"a": 3.243, "c": 9.682}, "sites": [["Zr", "1a", 0, 0, 0], ["Zr", "2g", 0, 0, 0.3385], ["Fe", "1d", 0.5, 0.5, 0.5], ["Ru", "2h", 0.5, 0.5, 0.1675]], "relaxed_in": "r²SCAN", "before_relaxation": {"source": "a calculated one from the Alexandria database", "space_group": "P4/mmm", "cell": {"a": 3.248, "c": 9.756}, "sites": [["Zr", "1a", 0, 0, 0], ["Zr", "2g", 0, 0, 0.3395], ["Fe", "1d", 0.5, 0.5, 0.5], ["Ru", "2h", 0.5, 0.5, 0.1685]]}}, "run_times": {"relaxation_and_ground_state": ["The learned potential PET-OMat, first guess at the structure, which DFT may not use (6 atoms): 9 s on 4 vCPUs (AMD EPYC).", "r²SCAN single point, 15 runs: from 7 s (6 atoms, 432 k-points, light settings) to 1.9 min (12 atoms, 243 k-points, spin-polarised, light settings) on 4 vCPUs (AMD EPYC), summing to 6.3 min.", "r²SCAN single point, 6 runs (spin-polarised): from 13 s (12 atoms, 216 k-points, light settings) to 39 s (24 atoms, 108 k-points, light settings) on 16 vCPUs (AMD EPYC), summing to 2.0 min.", "r²SCAN relaxation, 6 runs (spin-polarised): from 7 s (6 atoms, 384 k-points, 5 steps) to 22 s (12 atoms, 484 k-points, 4 steps) on 16 vCPUs (AMD EPYC), summing to 79 s.", "r²SCAN single point, 2 runs (6 atoms, spin-polarised, light settings): 24 s (384 k-points) and 39 s (392 k-points) on 4 vCPUs (AMD EPYC).", "r²SCAN single point with band energies (12 atoms, 484 k-points, bands at 126 k-points, spin-polarised): 25 s on 16 vCPUs (AMD EPYC).", "Together these used 90 vCPU-minutes."]}}